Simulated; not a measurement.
{"formula": "Y3IrGe3", "space_group": "C2/m", "property": "optical response and colour of a metal", "method": {"name": "r²SCAN", "program": "dft", "known_error": "In our tests on 21 metals, its reflectance near 633 nm missed the measured one by 4 percentage points in the median, but by 19 to 28 in copper, TiN and AuAl₂, and in an earlier test by 38 in VN."}, "notes": ["The spectrum is that of independent particles, without local fields or spin–orbit coupling. The free electrons' damping isn't calculated, but taken as 0.1 eV. The transitions between bands are smeared by 0.1 eV, and their lifetimes, which would smooth peaks and dips, are left out.", "A reflectance is a flat surface's at normal incidence, and the colour is that of its mirror reflection in daylight. They and ε are means over polarisations. The film is free-standing and has that mean ε, and the sunlight is AM1.5G. The sphere is far smaller than the wavelength, and a value for a range is a mean over photon energy. The dip is the lowest clear local minimum from 390 to 750 nm, and its place is only rough.", "The lowest plasmon is taken as the first energy at which ε₁ rises through zero with an ε₂ under 2, or under 5 if that zero is sharp. The strongest peak of energy loss can lie far higher. Over 8 eV ε₁ often grazes zero, so the plasmon can be many eV wide, and another zero could have counted. Its energy hasn't been tested against measurement."], "structure": {"cell": {"a": 10.587, "b": 4.272, "c": 13.98, "beta": 109.78}, "sites": [["Y", "4i", 0.0303, 0, 0.38], ["Y", "4i", 0.1026, 0, 0.9226], ["Y", "4i", 0.2427, 0, 0.2326], ["Ir", "4i", 0.2509, 0, 0.6114], ["Ge", "4i", 0.358, 0, 0.4619], ["Ge", "4i", 0.3817, 0, 0.9258], ["Ge", "4i", 0.4668, 0, 0.7683]], "relaxed_in": "r²SCAN", "starting_structure": "a calculated one from the Alexandria database"}, "values": {"unscreened_plasma_energy_of_free_electrons_eV": 2.55, "least_unscreened_plasma_energy_over_polarisations_eV": 1.98, "polarisation_of_plasmon_and_onset": "in the direction in which the crystal conducts best", "lowest_plasmon_eV": 15.92, "interband_onset_eV": null, "reflectance_percent": {"450 nm": 42, "550 nm": 41, "633 nm": 40, "650 nm": 40}, "permittivity_at_633_nm": {"ε1": 5.9, "ε2": 12}, "dip_in_reflectance": {"wavelength_nm": 650, "reflectance_percent": 40}, "interband_ε2": {"0.5 eV": 45, "0.75 eV": 37, "1 eV": 28, "1.25 eV": 21, "1.5 eV": 14, "2 eV": 12, "3 eV": 14, "5 eV": 9.0}, "colour_CIELAB": {"L*": 70, "a*": 0, "b*": -1, "C*": 1}, "sunlight_absorbed_by_an_opaque_piece_percent": 51, "daylight_through_a_10_nm_film_percent": 33, "width_of_hyperbolic_range_eV": 0.0, "absorption_of_a_small_sphere_in_water_um2_per_um3": {"400 to 700 nm": 14, "700 to 1350 nm": 7.8}, "mean_interband_ε2_from_800_to_2500_nm": 27}, "ground_state": {"method": "r²SCAN", "program": "dft", "energy_above_hull_meV_per_atom": 12, "magnetic_order": "none"}, "notes_on_the_results": {"notes": ["The free electrons' plasma energy is 2.55 eV (2.8 along b, 2.8 along a and 2.0 perpendicular to the ab plane). The plasmon is given for light polarised in the direction in which the crystal conducts best. That polarisation's ε₁ first rises through zero at 1.38 eV, but with an ε₂ of 15 that is too damped to count as a plasmon. The lowest zero that is sharp, or has little loss, is the plasmon at 15.92 eV.", "For light polarised in the direction in which the crystal conducts best, the ε₂ of the transitions between bands is already over 1 at 0.3 eV, the lowest energy that is looked at, so no onset is given. A clear window, in which it stays under 1 just above the plasmon, is looked for only where the plasmon lies under 5 eV.", "At 633 nm, depending on the polarisation, the reflectance runs from 38 to 42%, a contrast of 4 points.", "The absorption of a small sphere of it in water has no strong, clear peak between 0.5 and 5 eV, but rises to 51 μm² per μm³ by 5 eV. The sphere's plasmon needs ε₁ near −3.5 and a small ε₂.", "From 0.60 eV to 1.15 eV, ε₁ is negative for one polarisation and positive for another, and that is the widest of several such stretches. But to count as hyperbolic it has to be larger in size than ε₂ in both, and no such range is 0.05 eV wide. Within that stretch it comes nearest at 0.91 eV, where ε is −6.7 + 30i along b and 7.2 + 32i nearly perpendicular to the bc plane."]}, "run_times": {"this_property": ["r²SCAN single point with independent-particle optics (14 atoms, 240 k-points, 120-point k-mesh for the optics, 219 bands, k·p interpolation between the k-points): 75 s on 16 vCPUs (AMD EPYC)."]}}